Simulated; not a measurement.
{"formula": "Sn3Se4", "space_group": "C2/m", "property": "Mössbauer parameters", "of": {"nucleus": "119Sn"}, "method": {"name": "r²SCAN+rVV10", "program": "dft", "known_error": "In our tests its isomer shifts missed 27 measured ones by 0.12 mm/s on average, and its splittings were typically a quarter off, and too large for tin(II)."}, "notes": ["The parameters are for atoms at rest. Velocities are for the γ ray of 23.87 keV. The splitting has the sign of eQVzz, for the excited level's tabulated quadrupole moment Q of −132 mb (Stone, IAEA, INDC(NDS)-0833, 2021). A site's number counts its element's sites in the structure's order.", "The isomer shift is against CaSnO₃ or SnO₂, from the density at the nucleus by a straight line that is fitted to the measured shifts of 27 sites. How well it ranks similar crystals hasn't been tested.", "Spin–orbit coupling is left out, which can move the gradients at and beside Sn. In our tests it moved some heavy elements' by next to nothing, and Bi's in Bi₂Se₃ by over half."], "caution": "The crystal's structure or ground state is in some doubt; see the notes after the results.", "values": {"sites": {"Sn1": {"isomer_shift_mm_per_s": 3.04, "quadrupole_splitting_mm_per_s": -0.35, "Vzz_1e21_V_per_m2": 4.25, "asymmetry": 0.05, "Vzz_axis": "at 79° to its shortest bond (to Se)"}, "Sn2": {"isomer_shift_mm_per_s": 3.0, "quadrupole_splitting_mm_per_s": -0.21, "Vzz_1e21_V_per_m2": 2.37, "asymmetry": 0.66, "Vzz_axis": "at 75° to its shortest bond (to Se)"}}, "mean_isomer_shift_mm_per_s": 3.01}, "structure": {"cell": {"a": 15.447, "b": 3.996, "c": 6.934, "beta": 115.95}, "sites": [["Sn", "2a", 0, 0, 0], ["Sn", "4i", 0.2639, 0, 0.2762], ["Se", "4i", 0.125, 0, 0.4535], ["Se", "4i", 0.3735, 0, 0.0292]], "relaxed_in": "r²SCAN+rVV10", "starting_structure": "a calculated one from the Alexandria database"}, "ground_state": {"method": "r²SCAN+rVV10", "program": "dft", "energy_above_hull_meV_per_atom": 67, "magnetic_order": "none"}, "notes_on_the_results": {"notes": ["By Löwdin's projections, Sn1's valence shell holds 1.69 s and 1.87 p electrons, of which the p orbital along the axis of Vzz holds 0.61 electrons, and the two across it 0.63 each on average; Sn2's valence shell holds 1.69 s and 1.87 p electrons, of which the p orbital along the axis of Vzz holds 0.61 electrons, and the two across it 0.63 each on average. These counts move charge from anions to cations, so they compare only between sites with like neighbours, and to about 0.03 electron. In our tests an imbalance of under 0.2 electron followed the gradient poorly. In a few test crystals an s electron was worth about +3.6 mm/s of shift, and a p electron −0.4.", "The remaining notes are on the crystal's structure and ground state.", "Another structure of this formula, one from Alexandria in space group R-3m, lies 27 meV per atom below the crystal."]}, "run_times": {"this_property": ["r²SCAN+rVV10 single point with electric field gradients, 2 runs (7 atoms): 17 s (1,024 k-points) and 21 s (2,160 k-points) on 16 vCPUs (AMD EPYC).", "r²SCAN+rVV10 single point (7 atoms, 480 k-points): 14 s on 16 vCPUs (AMD EPYC).", "Together these used 14 vCPU-minutes."]}}